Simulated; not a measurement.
{"formula": "La2Pd3ZnAl4", "space_group": "P-4m2", "property": "electric field gradients and quadrupole couplings", "method": {"name": "r²SCAN", "program": "our DFT code", "known_error": "In our tests on 74 crystals, 83 quadrupole couplings of various elements lay typically 10% from the measured ones, and within 25% four times in five, though small ones can be far off."}, "notes": ["The gradients are for atoms at rest. Vzz is the tensor's principal value of largest size. A coupling is the size of eQVzz/h, for the isotope's tabulated quadrupole moment Q (Stone, IAEA, INDC(NDS)-0833, 2021). A site's number counts its element's sites in the structure's order."], "caution": "Some of these results are doubtful; see the notes after them.", "values": {"sites": {"La": {"Vzz_1e21_V_per_m2": 6.7, "asymmetry": 0.04, "isotope": "139La", "quadrupole_coupling_size_MHz": 33.4, "highest_NQR_line_MHz": 7.15}, "Pd1": {"Vzz_1e21_V_per_m2": 2.91, "asymmetry": 0.0, "isotope": "105Pd", "quadrupole_coupling_size_MHz": 46.4, "highest_NQR_line_MHz": 13.9}, "Pd2": {"Vzz_1e21_V_per_m2": -0.73, "asymmetry": 0.36, "isotope": "105Pd", "quadrupole_coupling_size_MHz": 11.7, "highest_NQR_line_MHz": 3.43}, "Zn": {"Vzz_1e21_V_per_m2": -3.02, "asymmetry": 0.0, "isotope": "67Zn", "quadrupole_coupling_size_MHz": 8.91, "highest_NQR_line_MHz": 2.67}, "Al1": {"Vzz_1e21_V_per_m2": -0.03}, "Al2": {"Vzz_1e21_V_per_m2": 0.18, "asymmetry": 0.0, "Vzz_axis": "along c", "isotope": "27Al", "quadrupole_coupling_size_MHz": 0.621, "highest_NQR_line_MHz": 0.186}, "Al3": {"Vzz_1e21_V_per_m2": -0.21, "asymmetry": 0.19, "Vzz_axis": "along c (towards a neighbouring Pd)", "isotope": "27Al", "quadrupole_coupling_size_MHz": 0.743, "highest_NQR_line_MHz": 0.221}}}, "structure": {"cell": {"a": 4.395, "c": 10.272}, "sites": [["La", "2g", 0, 0.5, 0.246], ["Pd", "1a", 0, 0, 0], ["Pd", "2g", 0, 0.5, 0.6256], ["Zn", "1b", 0.5, 0.5, 0], ["Al", "1c", 0.5, 0.5, 0.5], ["Al", "1d", 0, 0, 0.5], ["Al", "2g", 0, 0.5, 0.8703]], "relaxed_in": "r²SCAN", "starting_structure": "a calculated one from the Alexandria database"}, "ground_state": {"method": "r²SCAN", "program": "our DFT code", "energy_above_hull_meV_per_atom": 33, "magnetic_order": "none"}, "notes_on_the_results": {"notes": ["At Al2, a coarser mesh of k-points changes the gradient by 10%.", "At Al3, a coarser mesh of k-points changes the gradient by 5%.", "By Löwdin's projections, Al1's p orbital along the axis of Vzz holds 0.75 electrons, and the two across it 0.73 each on average; Al2's p orbital along the axis of Vzz holds 0.74 electrons, and the two across it 0.73 each on average; Al3's p orbital along the axis of Vzz holds 0.82 electrons, and the two across it 0.85 each on average. These counts move charge from anions to cations, so they compare only between sites with like neighbours, and to about 0.03 electron. In our tests an imbalance of under 0.2 electron followed the gradient poorly.", "The gradient at Pd1 and Pd2 is what is left of large parts that cancel. In our repeats of gradients over 0.3 × 10²¹ V/m² that passed our other checks, our DFT code's and VASP's sizes differed by over a quarter at 3 of 36 sites of Pd and 12 of 55 of Pt.", "At La, Pd1, Pd2 and Zn, a coarser mesh of k-points may change the gradient by up to a quarter, or by 0.04 × 10²¹ V/m² where it is small.", "At Al1 the asymmetry comes out as 0.00, with Vzz along c, and 27Al's coupling and highest NQR line as 0.089 and 0.027 MHz. Only Vzz is given as a value, and it shows only that the gradient is near zero, since in a metal so small a one may be mostly the k-mesh's noise."]}, "run_times": {"this_property": ["Our DFT code, r²SCAN single point with electric field gradients, 2 runs (10 atoms): 15 s (968 k-points) and 24 s (1,960 k-points) on 16 vCPUs (AMD EPYC).", "Our DFT code, r²SCAN single point (10 atoms, 432 k-points): 36 s on 4 vCPUs (AMD EPYC).", "Together these used 13 vCPU-minutes."]}}